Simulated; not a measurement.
{"formula": "OsTe2", "space_group": "Pnnm", "property": "point defect", "of": {"defect": "interstitial H"}, "method": {"name": "r²SCAN supercell at one k-point, searched from several starting structures in PBEsol, corrected for its size, and set against HSE06's band edges", "program": "VASP 6.6.1, with our DFT code for the band edges and the permittivity, and pydefect 0.10.1 for the correction", "known_error": "Hydrogen's levels were 0.07 eV from measured ones on average in eight semiconductors; formation energies were 0.5 eV off for Schottky and Frenkel pairs, nearly all in halides, and a like calculation of neutral oxygen vacancies was 0.8 eV off."}, "notes": ["Charges from +1 to −1 were calculated, in a supercell of 48 atoms whose images lie 10.6 Å apart. There, at one mean-value k-point, away from Γ, VASP relaxed twelve defect structures with PBEsol, and then, with r²SCAN, the best at each charge that the defect held. A relaxation stops, often at its first step in the second functional, once it is predicted to gain under 4 meV more in the first or 8 meV in the second, and that gain is counted. One that runs out of steps may have up to 50 meV left. The size correction (after Kumagai and Oba) uses a static permittivity of 18 to 27 by axis.", "This method can miss carriers that trap themselves on low-spin Co in its oxides, so it may miss one on Os here, and a shallow level may in truth be deep.", "H₂ is taken as no richer than at 1000 K and 1 bar, and all else is at 0 K.", "Only the nearest neighbours are listed, so longer bonds may be left out."], "caution": "The crystal's structure or ground state is in some doubt; see the notes after the results.", "structure": {"cell": {"a": 5.32, "b": 6.436, "c": 4.072}, "sites": [["Os", "2a", 0, 0, 0], ["Te", "4g", 0.2224, 0.367, 0]], "relaxed_in": "r²SCAN", "starting_structure": "a calculated one from the Materials Cloud three-dimensional crystals database, as copied in the data set Massive Atomic Diversity"}, "values": {"host_band_gap_eV": 1.12, "stable_charges": [1, 0], "transition_levels": [{"charges": "+1/0", "above_valence_band_eV": 1.11, "below_conduction_band_eV": 0.01, "kind": "shallow donor"}], "formation_energy_with_fermi_level_at_valence_band_top_eV": {"+1": 0.87, "0": 1.98, "-1": 3.16}, "formation_energy_with_fermi_level_in_mid_gap_eV": 1.43, "growth_for_these_energies": {"favours_the_defect": "most", "chemical_potentials_from_elements_at_0_K_eV": {"H": -0.71}, "in_equilibrium_with": ["H₂ gas at 1000 K and 1 bar"]}}, "ground_state": {"method": "r²SCAN", "program": "our DFT code", "energy_above_hull_meV_per_atom": 0, "magnetic_order": "none"}, "notes_on_the_results": {"notes": ["Aligned by the mean electrostatic potential, HSE06's valence-band top lies 0.30 eV below r²SCAN's, and its conduction-band bottom 0.07 eV above r²SCAN's, whose gap is 0.75 eV with the supercell's settings. These values leave out spin–orbit coupling, which narrows the ground state's gap by 0.03 eV. Unless it is said below, a deep level stays put while those edges move, so its depth changes by that edge's shift.", "The level (+1/0) is shallow: no deeper state of its electron was found by a search that began in PBEsol, and a hydrogen-like model with a calculated band mass of 0.41 free-electron masses binds it by roughly 0.011 eV. No negative state was found to be stable in the gap (though the crossing (+1/−1) lies only 0.02 eV inside the conduction band).", "At a charge of +1, it has 1 Os at 1.61 Å.", "At a charge of −1 it or the atoms near it can rearrange, but the best such structure that was found misses being stable by 0.06 eV where it comes nearest: it has 1 Te at 1.73 Å.", "The remaining notes are on the crystal's structure and ground state.", "Without spin–orbit coupling, a narrow gap in r²SCAN of a compound of Sb, Te, Hg or Tl can be too wide as well as too narrow."]}, "run_times": {"this_property": ["Our DFT code, r²SCAN single point (6 atoms, 72 k-points): 5 s on 4 vCPUs (AMD EPYC).", "Our DFT code, HSE06 single point with band energies (6 atoms, 128 k-points, bands at 6 k-points): 76 s on 16 vCPUs (Intel Xeon).", "Our DFT code, HSE06 single point (6 atoms, 128 k-points): 75 s on 16 vCPUs (Intel Xeon).", "Our DFT code, r²SCAN single point with band energies (6 atoms, 180 k-points, bands at 4 k-points): 7 s on 4 vCPUs (AMD EPYC).", "Our DFT code, r²SCAN DFPT Γ-point phonons, permittivity and Born charges with their ground state (6 atoms, 160 k-points, further k-points of its own for the field's response): 35 s on 16 vCPUs (AMD EPYC).", "pydefect, finite-size charge corrections, 12 runs: 2 to 4 s each on 4 vCPUs, summing to 36 s.", "Its runs, timed or not, include those on the perfect crystal, and any on an element, but not those behind its hull of competing phases."]}}